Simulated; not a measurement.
{"formula": "TlTiVF6", "space_group": "C2/c", "property": "electric field gradients and quadrupole couplings", "method": {"name": "r²SCAN+U (U = 1.4 eV on Ti and 1 eV on V)", "program": "dft", "known_error": "In our tests on 74 crystals, none a known magnet or with a U, 83 quadrupole couplings lay typically 10% from the measured ones, but small ones can be far off, and in four salts with nearly degenerate d orbitals Fe's Mössbauer splittings were mostly 1.6 to 3 times too large."}, "notes": ["The gradients are for atoms at rest. Vzz is the tensor's principal value of largest size. A coupling is the size of eQVzz/h, for the isotope's tabulated quadrupole moment Q (Stone, IAEA, INDC(NDS)-0833, 2021). A site's number counts its element's sites in the structure's order.", "Spin–orbit coupling is left out, which can move the gradients at and beside Tl. In our tests it moved some heavy elements' by next to nothing, and Bi's in Bi₂Se₃ by over half.", "We haven't compared a gradient at Tl with measurement, so the known error doesn't cover it.", "The gradients are those of the magnetic state, whose order, uneven filling of the orbitals or slight distortion can give a site a gradient or an asymmetry that the structure's symmetry forbids. Where it makes a site's atoms differ, the largest is given. An NQR line leaves out the hyperfine field of that order, which would split it.", "The remaining notes are on the crystal's structure and ground state.", "The crystal's structure is within 0.1 Å of space group P-31c.", "In our tests on five chlorides and bromides, the gap in r²SCAN with a U was up to 1.5 eV too narrow. We have tested no fluoride, whose gap may be several eV too narrow.", "r²SCAN+U can choose the wrong magnetic order, or give one to a crystal that really has none.", "With a U, an order of the d orbitals can distort a crystal far more than it really does."], "caution": "Some of these results are doubtful; see the notes after them.", "values": {"sites": {"Tl": {"Vzz_1e21_V_per_m2": -6.05, "asymmetry": 0.32}, "Ti": {"Vzz_1e21_V_per_m2": 8.14, "asymmetry": 0.32, "isotope": "49Ti", "quadrupole_coupling_size_MHz": 48.6, "highest_NQR_line_MHz": 10.3}, "V": {"Vzz_1e21_V_per_m2": 1.31, "asymmetry": 0.18, "Vzz_axis": "at 64° to its shortest bond (to F)", "isotope": "51V", "quadrupole_coupling_size_MHz": 1.64, "highest_NQR_line_MHz": 0.351}, "F1": {"Vzz_1e21_V_per_m2": -4.64, "asymmetry": 0.63}, "F2": {"Vzz_1e21_V_per_m2": -3.7, "asymmetry": 1.0}, "F3": {"Vzz_1e21_V_per_m2": -4.77, "asymmetry": 0.63}}}, "structure": {"cell": {"a": 5.488, "b": 9.577, "c": 11.827, "beta": 90.19}, "sites": [["Tl", "4a", 0, 0, 0], ["Ti", "4e", 0, 0.3348, 0.25], ["V", "4e", 0, 0.6681, 0.25], ["F", "8f", 0.126, 0.4939, 0.1605], ["F", "8f", 0.1722, 0.1908, 0.1607], ["F", "8f", 0.1934, 0.184, 0.6579]], "relaxed_in": "r²SCAN+U (U = 1.4 eV on Ti and 1 eV on V)", "starting_structure": "a calculated one from the Alexandria database"}, "ground_state": {"method": "r²SCAN+U", "program": "dft", "energy_above_hull_meV_per_atom": 55, "magnetic_order": "antiferromagnetic"}, "notes_on_the_results": {"notes": ["By Löwdin's projections, V's d orbitals hold 3.48 electrons, and dxy + dx²−y² − (dxz + dyz)/2 − dz² is −0.06, with z along the axis of Vzz. These counts move charge from anions to cations, so they compare only between sites with like neighbours, and to about 0.03 electron. A positive imbalance makes Vzz more positive, but uneven p orbitals, which aren't counted, often outweigh it.", "Where the asymmetry is near 1, Vzz's sign and axis say little.", "The remaining notes are on the crystal's structure and ground state.", "The crystal's relaxation began in space group P-31c with 18 atoms in the primitive cell, and didn't keep that symmetry.", "The electrons with a U may settle in several states, and this is the lowest that a search found in this cell."]}, "run_times": {"this_property": ["r²SCAN+U single point with electric field gradients (36 atoms, 60 k-points, spin-polarised): 95 s on 16 vCPUs (AMD EPYC).", "r²SCAN+U single point (36 atoms, 60 k-points, spin-polarised): 84 s on 16 vCPUs (AMD EPYC).", "Together these used 48 vCPU-minutes."]}}